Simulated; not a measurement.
{"formula": "NaLiB2N2H10", "space_group": "P-1", "property": "lattice thermal conductivity", "of": {"temperature_K": 600}, "method": {"name": "the phonons' Boltzmann equation with three-phonon, four-phonon and isotope scattering, and wave-like tunnelling between branches, on forces from r²SCAN", "program": "The DFT code, phono3py 4.13 and FourPhonon 1.3, with our own scripts for the force constants", "known_error": "In our tests near 300 K, some in PBEsol, crystals that were too anharmonic for this method or had imaginary modes came out at 0.3 to 4 times the measured value."}, "notes": ["The crystal is taken as perfectly ordered, and any mixing of its elements on one kind of site, as in a solid solution, would usually lower the conductivity, and greatly if their masses differ widely.", "An element's sites are numbered in the order in which the structure lists them.", "Wavevectors q are in the reciprocal axes of the conventional cell.", "The remaining notes are on the crystal's structure and ground state.", "The gap in r²SCAN is typically 20 to 30% too narrow, by our tests."], "caution": "Some of these results are doubtful; see the notes after them.", "values": {"conductivity_W_per_m_K": null}, "structure": {"cell": {"a": 5.056, "b": 7.147, "c": 8.777, "alpha": 102.55, "beta": 101.36, "gamma": 109.6}, "sites": [["Na", "2i", 0.1476, 0.268, 0.4813], ["Li", "2i", 0.4907, 0.061, 0.8697], ["B", "2i", -0.0366, 0.8717, 0.2478], ["B", "2i", 0.3551, 0.6894, 0.6967], ["N", "2i", 0.1078, 0.7573, 0.1429], ["N", "2i", 0.4883, 0.2214, 0.1163], ["H", "2i", 0.0452, 0.9756, 0.7941], ["H", "2i", -0.0232, 0.6825, 0.0262], ["H", "2i", 0.0974, 0.5725, 0.6704], ["H", "2i", 0.1159, 0.9365, 0.3904], ["H", "2i", 0.1325, 0.6419, 0.1868], ["H", "2i", 0.2677, 0.1704, 0.0979], ["H", "2i", 0.2911, 0.2366, 0.7577], ["H", "2i", 0.3625, 0.8316, 0.6373], ["H", "2i", 0.4738, 0.5898, 0.6231], ["H", "2i", 0.5394, 0.341, 0.0678]], "relaxed_in": "r²SCAN", "starting_structure": "a calculated one from the Open Quantum Materials Database"}, "ground_state": {"method": "r²SCAN", "program": "dft", "energy_above_hull_meV_per_atom": 34, "magnetic_order": "none"}, "notes_on_the_results": {"notes": ["The conductivity isn't settled, since at 600 K the calculated widths of its phonons are on average 61.6% of their frequencies, counting none as over 100%, and we trust this perturbation theory only up to 8%. Without four-phonon scattering, whose calculated rates are unsure once they are so high, the mean width would be 10.9%. The fitted force constants give no imaginary phonon.", "The solution itself came to 3.11 W/(m K), as a mean over directions. That and the figures below may be far off, and count as no values. In our tests, crystals that were too anharmonic mostly came out at 0.4 to 0.9 times their measured conductivities, but CuI at 4 times. The force constants were fitted to the forces in 142 randomly displaced supercells, with Born charges found by perturbation theory with r²SCAN.", "By direction, the solution came to 2.81 W/(m K) along a, 3.39 along b and 3.19 along c, and its principal values are 2.09, 3.21 and 4.03. The lowest lies 47° from the normal to a and b.", "The heat capacity is 2.99 MJ/(m³ K). In displacements as large as classical thermal motion's, the cubic forces are 24% of the harmonic ones. The strongest bonds set that figure, which says little of a loosely held atom. Over all the modes, most of which carry little heat, the phonons' widths are on average 61.6% of their frequencies, and would be 10.9% without four-phonon scattering. Four-phonon collisions make 62% of the scattering of those that carry the heat.", "Half of the heat is carried by phonons below 48 cm⁻¹, and nine tenths below 106, in a spectrum that reaches 3531 and whose widest gap runs from 2370 to 3452. Half is carried by free paths of over 1.8 nm, in modes that hold 0.45% of the heat capacity. Half is carried by phonons that are faster than 2.7 km/s, and half by those that live longer than 0.48 ps. These medians follow whichever modes still carry the heat, so more scattering can raise them.", "By frequency, in steps of 20 cm⁻¹ from zero, the shares of the heat are 10, 25, 33, 13, 7, 4, 2 and 1%, with 4% above 160. By branch, counted from the lowest at each wavevector, the first 6 carry 31, 29, 22, 4, 4 and 2%, and the other 90 together 8%.", "These are the 8 modes with the largest shares of the heat on this mesh of 175 wavevectors, each with its number of equivalent wavevectors, its frequency, speed and lifetime, and their joint share: branch 1 at q = (0, 1/5, 0), ×2, 19 cm⁻¹, 2.7 km/s, 3.3 ps, 5.7%; branch 3 at q = (1/7, 0, −1/5), ×2, 59 cm⁻¹, 4.9 km/s, 0.68 ps, 3.6%; branch 1 at q = (0, 0, 1/5), ×2, 22 cm⁻¹, 3.1 km/s, 1.9 ps, 3.4%; branch 3 at q = (0, 1/5, 0), ×2, 51 cm⁻¹, 5.2 km/s, 0.53 ps, 3.3%; branch 1 at q = (0, 1/5, −1/5), ×2, 19 cm⁻¹, 2.1 km/s, 3.0 ps, 3.2%; branch 2 at q = (1/7, 0, −1/5), ×2, 31 cm⁻¹, 3.0 km/s, 1.5 ps, 3.1%; branch 2 at q = (0, 0, 1/5), ×2, 27 cm⁻¹, 3.3 km/s, 1.5 ps, 3.0%; branch 3 at q = (0, 0, 1/5), ×2, 48 cm⁻¹, 5.8 km/s, 0.48 ps, 2.9%. The modes nearest Γ also stand for the longer waves that the mesh misses, so their shares, and those of the lowest frequencies, depend on the mesh. The four-phonon rates are sampled at random, so the lifetime and share of a mode that is scattered mostly that way can be far off.", "It would be 11% higher without four-phonon scattering, the same with one isotope of each element, and the same by relaxation times. Tunnelling between modes gives 96% of it, or 3.0 W/(m K), which is left out of the shares of the heat above. In grains of 100 nm, whose walls scatter every phonon, it is 3.11 W/(m K), or 100% as much. That includes 3.0 W/(m K) of tunnelling, which was calculated again with the walls' scattering added to the modes' widths. Of the heat in those grains, tunnelling aside, half is carried below 48 cm⁻¹ and nine tenths below 108, and the lowest three branches carry 82%. With tunnelling, the conductivity within such a grain is 2.80 W/(m K) along a, 3.38 along b and 3.18 along c. Tunnelling isn't calculated again for the mean values without four-phonon scattering and with one isotope of each element, but is held at 3.0 W/(m K).", "By the fitted force constants, the lowest optical mode at Γ is 91 cm⁻¹, with 42% of its kinetic energy on Na, 22% on B (14% on B2), 20% on N (14% on N1) and 11% on H; and the lowest mode of the waves that double the cell, at q = (0, 1/2, 1/2), is 32 cm⁻¹, with 40% of its kinetic energy on N (21% on N2 and 19% on N1), 21% on B (11% on B1 and 10% on B2), 17% on Na, 12% on H and 10% on Li. Under 40 cm⁻¹ the fit can be off by tens of cm⁻¹, and can hide a weak instability. A mode can be low because its atoms are heavy, so these shares needn't show which atom is held most loosely.", "At 600 K its phonons are strongly damped. Heat then also shifts their frequencies, which is left out, and can change the value by a third or more. The widths and the four-phonon share may be too high, and the conductivity too low, since the crystal has stiff bonds, with phonons up to 3531 cm⁻¹, and where such bonds swing, as in a molecular ion, this method can overstate four-phonon scattering. Hydrogen's zero-point motion is large, and its effect on the force constants is left out. In our test, r²SCAN gave LiH 1.5 times its measured conductivity, and NaH 3 times a pressed pellet's.", "In its harmonic spectrum, by frozen waves, a mode at Γ or on the zone's boundary is too soft, beside the calculation's noise, to be sure of its frequency or that it's real.", "The remaining notes are on the crystal's structure and ground state.", "Learned potentials relaxed some other structures of this formula and put them higher, and DFT didn't calculate them, so one may still be lower."]}, "run_times": {"this_property": ["Drawing of randomly displaced supercells: 5 s on 4 vCPUs (AMD EPYC).", "r²SCAN single point, 146 runs: from 4 s (160 atoms, 2 k-points) to 12 s (160 atoms, 6 k-points) on 16 vCPUs (AMD EPYC), summing to 18 min.", "r²SCAN DFPT permittivity and Born charges with their ground state (32 atoms, 48 k-points, further k-points of its own for the field's response): 14 s on 16 vCPUs (AMD EPYC).", "phono3py and FourPhonon, phonon Boltzmann transport with three-phonon scattering and randomly sampled four-phonon processes, after a fit of force constants to given forces (32 atoms, 175 three-phonon q-points): 31 min on 32 vCPUs (AMD EPYC).", "Together these used 21 vCPU-hours."]}}